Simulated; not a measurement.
{"formula": "La3S5", "space_group": "P6_3/mcm", "property": "optical response and colour of a metal", "method": {"name": "r²SCAN", "program": "dft", "known_error": "In our tests on 21 metals, its reflectance near 633 nm missed the measured one by 4 percentage points in the median, but by 19 to 28 in copper, TiN and AuAl₂, and in an earlier test by 38 in VN."}, "notes": ["The spectrum is that of independent particles, without local fields or spin–orbit coupling. The free electrons' damping isn't calculated, but taken as 0.1 eV. The transitions between bands are smeared by 0.1 eV, and their lifetimes, which would smooth peaks and dips, are left out.", "A reflectance is a flat surface's at normal incidence, and the colour is that of its mirror reflection in daylight. They and ε are means over polarisations. The film is free-standing and has that mean ε, and the sunlight is AM1.5G. The sphere is far smaller than the wavelength, and a value for a range is a mean over photon energy. The dip is the lowest clear local minimum from 390 to 750 nm, and its place is only rough.", "The lowest plasmon is taken as the first energy at which ε₁ rises through zero with an ε₂ under 2, or under 5 if that zero is sharp. The strongest peak of energy loss can lie far higher."], "caution": "Some of these results are doubtful; see the notes after them.", "values": {"unscreened_plasma_energy_of_free_electrons_eV": 2.94, "least_unscreened_plasma_energy_over_polarisations_eV": 0.16, "polarisation_of_plasmon_and_onset": "along c", "lowest_plasmon_eV": 1.78, "interband_onset_eV": 2.27, "width_of_clear_window_above_plasmon_eV": 0.49, "reflectance_percent": {"450 nm": 25, "550 nm": 21, "633 nm": 17, "650 nm": 17}, "permittivity_at_633_nm": {"ε1": 6.2, "ε2": 0.37}, "dip_in_reflectance": {"wavelength_nm": 650, "reflectance_percent": 17}, "interband_ε2": {"0.5 eV": 0.0, "0.75 eV": 0.0, "1 eV": 0.01, "1.25 eV": 0.1, "1.5 eV": 0.15, "2 eV": 0.27, "3 eV": 1.6, "5 eV": 9.5}, "colour_CIELAB": {"L*": 52, "a*": -2, "b*": -8, "C*": 8}, "sunlight_absorbed_by_an_opaque_piece_percent": 67, "daylight_through_a_10_nm_film_percent": 84, "width_of_hyperbolic_range_eV": 1.39, "absorption_of_a_small_sphere_in_water_um2_per_um3": {"400 to 700 nm": 2.6, "700 to 1350 nm": 11}, "mean_interband_ε2_from_800_to_2500_nm": 0.05}, "structure": {"cell": {"a": 8.747, "c": 5.788}, "sites": [["La", "6g", 0.362, 0, 0.25], ["S", "4d", "1/3", "2/3", 0], ["S", "6g", 0.7188, 0, 0.25]], "relaxed_in": "r²SCAN", "starting_structure": "a calculated one from the Alexandria database"}, "ground_state": {"method": "r²SCAN", "program": "dft", "energy_above_hull_meV_per_atom": 69, "magnetic_order": "none"}, "notes_on_the_results": {"notes": ["The free electrons' plasma energy is 2.94 eV (0.2 across c and 5.1 along c). The plasmon is given for light polarised along c, where the crystal conducts best. With the transitions between bands, the lowest plasmon lies at 1.78 eV, where that polarisation's ε₁ rises through zero and ε₂, with the free electrons' part, is 0.89. By axis, the lowest plasmons are: none under 8 eV across c and 1.78 eV along c.", "Up to 8 eV, the mean ε₂ of the transitions between bands has a local peak of 10 at 5.9 eV. For light polarised along c, the ε₂ of the transitions between bands first reaches 1 at 2.27 eV. It stays under 1 from the plasmon up to 2.27 eV, which is a clear window of 0.49 eV.", "At 633 nm, by axis, ε is 8.4 + 0.13i across c and 1.6 + 0.85i along c. Depending on the polarisation, it reflects 24% across c and 4% along c, a contrast of 20 points.", "Between 0.5 and 5 eV, a small sphere of it in water absorbs with its most prominent peak at 1.50 eV, where its cross-section for each volume is 54 μm² per μm³ and ε is −3.6 + 1.0i for the polarisation that absorbs most. The sphere's plasmon needs ε₁ near −3.5 and a small ε₂.", "From 0.3 eV, the lowest energy that is looked at, to 1.69 eV the crystal is hyperbolic: ε₁ is negative for one polarisation and positive for another, and in both larger in size than ε₂. The loss matters least at 1.04 eV, where ε is 7.6 + 0.04i across c and −16 + 2.3i along c. Its upper end is set by the negative ε₁, and just beyond it ε is −0.84 + 0.91i along c.", "Its free electrons move almost only along one direction. Such a metal often opens a gap by a Peierls distortion, which needs a larger cell or less symmetry than the relaxation allows. r²SCAN misplaces the f levels of La, so the transitions from or to them are unreliable."]}, "run_times": {"this_property": ["r²SCAN single point with independent-particle optics (16 atoms, 200 k-points, 243 bands, k·p interpolation between the k-points): 3.5 min on 4 vCPUs (AMD EPYC)."]}}